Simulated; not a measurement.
{"step": "Ir(CH2CHCH2)3* → Ir(CH2CHCH2)2(CH2CHCH)* + H*", "covered_by": "CO*, 14 in the cell, or 7.7 a nm²", "face": "Ir(211)", "about": "Part of a network of reactions for the thermal atomic layer deposition of Ir on itself. The slab was cut from the crystal at rev-vdW-DF2's lattice (a = 3.859 Å), and is 8.5 Å thick, with its lowest 50% of atoms held. It has (111) terraces three atoms wide, between (100) steps. In rev-vdW-DF2's tests of this slab with Cl, CO and an adatom, a finer k-mesh than the energies' moved an energy of adsorption by up to 0.008 eV (0.4%), a wider cell (where the site was the same) by 0.009 eV (0.5%), and more held layers by 0.02 eV (1.2%), where the percentages are of those energies' mean size.", "method": "Plane-wave PAW DFT in our DFT code. rev-vdW-DF2 made the structures and vibrations, from starts that learned potentials proposed, and r²SCAN+rVV10, optB88-vdW and RPBE are single points on those structures. optB88-vdW is close kin to rev-vdW-DF2, so their agreement shows little. RPBE has no dispersion, so it binds large fragments too weakly, to the slab and to each other. A star marks what is adsorbed. Energies are electronic, with no zero-point energy unless they say so. PET-MAD ran with D3 dispersion. The slab is Ir120, with its lowest 60 atoms held, in a cell of 1.82 nm² by 25 Å, with a dipole correction. Its k-mesh is 2×2 shifted for structures and 2×2 shifted for energies, which are extrapolated from a Gaussian smearing of 0.2 eV. Each energy had a search for lower electronic states. rev-vdW-DF2's also tested for a magnet, and the other methods have spin only where it found one. In a bond or a structure the slab's atoms are marked (s) and the layer's (l), and z is from the slab's highest atom under the layer alone. Atoms count as bonded within 1.22 times the sum of their covalent radii plus 0.1 Å, and hollows of different stacking aren't told apart. Wavenumbers are with the slab held still, so by the reduced mass the stretch of a bond to one of its atoms is too low, by up to about half where that atom is much the lighter. The layer is held still too, so the stretch of a heavy atom's bond to one of its light atoms can be several times too low. The layer's copies are spectators, and whatever the equation names is added to them. Every structure has that same count, which stay whole on the slab but are arranged anew, and its energy is taken against the layer alone, as its own search arranged it, which needn't be the lowest way. What is added can squeeze the spectators into the rest of a small cell, which can cost more than on a wide face at this coverage. Only a metal atom that is added, bare or in a complex, may bond to spectators, and not if one of its ligands is their like. Any other bond to one counts as another species, and so as another step. Whether such a layer would form, or last at a process's temperature, isn't tested here. Each reactant and product is at its lowest found, in a cell of its own with the whole layer. But Ir(CH2CHCH2)3* was sought by landing the free molecule, so a lower form may lie behind a barrier. A path may pass through such a form, and the values still count from the given one.", "the_layer_alone_in_rev-vdW-DF2": {"copies_by_their_bonds": {"C to 1 Ir": 14}}, "search": "The learned potential PET-MAD began 18 scans and 40 guesses with the bonds half made, tried tops in 64 further arrangements of the spectators, and refined the lowest. DFT tried 2 of its lowest paths, and a lower one may exist. Moves between sites, of the spectators too, are taken to be faster than the step.", "known_errors": ["Against 15 barriers of small molecules on Ru, Rh, Ir and NiAl, derived from measurements (three are those of functionals that match molecular beams, one of them RPBE), the mean absolute error was 0.41 eV (46% of the mean size) in rev-vdW-DF2, 0.50 (55%) in r²SCAN+rVV10, 0.35 (39%) in optB88-vdW and 0.16 (18%) in RPBE. On average rev-vdW-DF2 put the 7 from the gas 0.56 eV (77%) too low, the 5 splittings on the surface 0.29 eV (31%) too low and the 3 recombinations 0.28 eV (22%) too high. In rev-vdW-DF2, 29 differences between them of over 0.2 eV (0.87 on average) were 58% off, and 86% had the right sign. So rev-vdW-DF2 missed our pass mark (0.2 eV and 25%, with differences under 50% off and 85% right in sign). RPBE met it. Trends between faces are barely tested. No measured case had a halogen, a precursor or a large ligand, or was on Mo or a silicide.", "In all 26 whole reactions that were checked against tabulated enthalpies (of metal halides, carbonyls and RuO₄), all four methods put the way from the gaseous precursor to the film too far uphill, by a mean 1.6 to 1.9 eV a molecule (47% to 57% of the mean size). Their spread doesn't show this error, and how it's shared among the steps is unknown.", "That check is of clean faces. Among spectators only two values were checked, water's binding among O on Ru and CO's barrier to burning among O on Rh (with 0.44 of a layer, against the measured 0.5), and the mean absolute error was 0.18 eV (20% of the mean size) in rev-vdW-DF2, 0.33 (37%) in r²SCAN+rVV10, 0.18 (21%) in optB88-vdW and 0.27 (30%) in RPBE. These are too few for a pass.", "A lower arrangement may exist. A fragment that is no step's reactant has seldom had such a start.", "Of 161 random states and tops on covered faces, a search twice as long from another seed found one lower by over 0.1 eV for 29 (18%), by 1.12 eV at most, and only a higher one for 25. It found one for 1 of the 2 that had none.", "In 14 random cases with no spin in the narrower cells, VASP's r²SCAN+rVV10 gave the saddles' heights over their two ends within 0.008 eV of this program's on average (1.0% of their mean size), and 0.04 eV at worst."], "outcome": "The top is a saddle that was converged on DFT's forces, with a negative curvature along its mode. DFT relaxations from its two sides gave the structures before and after it. Those could stop at 0.05 eV/Å, so either may be a shelf and no true minimum.", "top_above_the_reactants_eV": {"covered": {"rev-vdW-DF2": 0.74, "r²SCAN+rVV10": 0.75, "optB88-vdW": 0.86, "RPBE": 0.94, "range": "0.20 eV, 24% of their mean size (0.12 eV without RPBE)"}, "clean": {"rev-vdW-DF2": 0.16, "r²SCAN+rVV10": 0.17, "optB88-vdW": 0.18, "RPBE": 0.16}}, "top_above_the_free_molecule_eV": {"covered": {"rev-vdW-DF2": -1.76, "r²SCAN+rVV10": -2.36, "optB88-vdW": -1.73, "RPBE": 2.48, "range": "4.84 eV, 232% of their mean size (0.63 eV without RPBE)", "signs": "differ, but only by RPBE's"}, "clean": {"rev-vdW-DF2": -5.35, "r²SCAN+rVV10": -6.15, "optB88-vdW": -5.14, "RPBE": -2.7}}, "rise_of_the_top_from_the_clean_face_eV": {"rev-vdW-DF2": 3.59, "r²SCAN+rVV10": 3.79, "optB88-vdW": 3.41, "RPBE": 5.17, "range": "1.76 eV, 44% of their mean size (0.38 eV without RPBE)", "signs": "agree"}, "rates": {"about": "By transition-state theory, at kT/h over the highest in free energy of the top and the two sides, with no tunnelling, diffusion or count of equivalent paths. Where two fragments meet, a constant is per site, and is to be multiplied by both coverages. The adsorbate's atoms vibrate harmonically on a rigid slab, with imaginary modes and those under 50 cm⁻¹ raised to that, which understates the entropy of what is loosely bound. They leave out the layer's own vibrations and the entropy of its arrangements. The products apart have no energy here, so no rise to them is counted.", "°C": [200, 300, 400], "forward": {"rev-vdW-DF2_zero_point_change_to_the_top_eV": -0.16, "rev-vdW-DF2_prefactor_over_the_top_at_300_°C_per_s": "3.6e+12", "log10_rate_constant_per_s": {"rev-vdW-DF2": [6.4, 7.5, 8.3], "r²SCAN+rVV10": [6.3, 7.4, 8.2], "optB88-vdW": [5.1, 6.5, 7.4], "RPBE": [4.2, 5.7, 6.8], "range": [2.2, 1.8, 1.5], "range_without_RPBE": [1.3, 1.0, 0.9]}}, "from_the_gas": {"about": "Of an ideal gas that is trapped at every collision, and then either leaves or takes this step, on 15 sites a nm². It assumes a free way to where the path begins, which may be a ready hole in the layer, so the real chance may be orders of magnitude lower.", "collisions_per_site_and_s_at_10_Pa": [4500.0, 4100.0, 3800.0], "log10_chance_per_collision_if_the_way_in_is_free": {"rev-vdW-DF2": [0.0, 0.0, 0.0], "r²SCAN+rVV10": [0.0, 0.0, 0.0], "optB88-vdW": [0.0, 0.0, 0.0], "RPBE": [-32.1, -27.6, -24.5], "range": [32.1, 27.6, 24.5], "range_without_RPBE": [0.0, 0.0, 0.0]}}}, "in_rev-vdW-DF2": {"apart": {"Ir(CH2CHCH2)3*": "Ir to 3 Ir; C to 1 Ir (×4)"}, "along_the_path": {"before": {"eV_against_the_top_on_the_structures_mesh": -0.72, "parting_C15–H16_Å": 1.09, "bonded": "Ir to 3 Ir; C to 1 Ir (×4)"}, "top": {"eV_against_the_top_on_the_structures_mesh": 0.0, "parting_C15–H16_Å": 1.57, "bonded": "Ir to 3 Ir; C to 1 Ir (×5); H to 1 Ir"}, "after": {"eV_against_the_top_on_the_structures_mesh": -0.31, "parting_C15–H16_Å": 2.39, "bonded": "Ir to 3 Ir; C to 1 Ir (×5); H to 2 Ir"}}, "at_the_top": {"bonds_to_the_slab_Å": {"Ir1–Ir(s)": [2.63, 2.65, 2.7], "C2–Ir(s)": [2.1], "C5–Ir(s)": [2.21], "C15–Ir(s)": [2.12], "H16–Ir(s)": [1.65], "C18–Ir(s)": [2.1], "C21–Ir(s)": [2.19]}, "own_bonds_Å": {"C2–C5": 1.48, "Ir1–C7": 2.12, "C5–C7": 1.49, "Ir1–C10": 2.2, "Ir1–C13": 2.13, "C10–C13": 1.43, "Ir1–C15": 2.31, "C13–C15": 1.44, "C18–C21": 1.48, "Ir1–C23": 2.13, "C21–C23": 1.48}, "bader_charge_e": 0.14, "bader_charges_e": {"Ir1": 0.41, "C2": -0.13, "C5": -0.08, "C7": -0.12, "C10": -0.09, "C13": -0.07, "C15": -0.21, "C18": -0.13, "C21": -0.09, "C23": -0.06}, "work_function_eV": {"the_layer_alone": 6.36, "with_it": 5.61}, "wavenumbers_cm-1": "749i 76 90 116 125 129 136 183 191 208 237 243 259 331 362 373 392 410 424 490 496 510 549 566 590 604 629 634 728 756 774 857 880 885 913 922 936 953 969 981 1004 1018 1025 1066 1089 1101 1125 1135 1164 1166 1172 1192 1299 1302 1365 1383 1392 1409 1410 1444 1904 2930 2933 2953 2957 2992 3022 3024 3028 3030 3031 3034 3062 3069 3120", "to_the_nearest_spectators_Å": ["H19–O(l) 2.29", "H22–O(l) 2.34", "H3–O(l) 2.35"], "structure_Å": "Ir1 0.00 0.00 1.71; C2 1.10 3.99 1.94; H3 2.00 4.60 2.13; H4 0.25 4.36 2.53; C5 1.33 2.54 2.06; H6 2.38 2.25 2.20; C7 0.36 1.74 2.86; H8 -0.59 2.26 3.03; H9 0.77 1.43 3.84; C10 -1.43 -0.66 3.24; H11 -2.14 0.08 3.60; H12 -0.91 -1.23 4.01; C13 -1.70 -1.26 1.97; H14 -2.54 -0.93 1.36; C15 -0.73 -2.17 1.42; H16 -1.57 -3.11 0.47; H17 -0.18 -2.78 2.13; C18 2.61 -3.05 1.90; H19 3.63 -3.41 2.13; H20 1.88 -3.56 2.56; C21 2.49 -1.57 1.88; H22 3.45 -1.06 1.79; C23 1.57 -0.90 2.83; H24 2.07 -0.07 3.34; H25 1.12 -1.58 3.56; Ir(s) -0.81 -0.05 -0.86; Ir(s) 1.67 -1.00 -0.06; Ir(s) 1.04 1.74 0.01; Ir(s) 0.53 4.35 -0.05; Ir(s) -0.40 -2.69 -0.61; Ir(s) 2.16 -3.61 -0.06; O(l) 5.75 -4.26 2.17; O(l) 4.48 1.02 2.10; O(l) 3.51 6.40 2.14"}}, "notes": ["In RPBE the reactant lies above the free molecule at this structure, so barriers and rates from that state mean little there."], "doubts": ["The barrier to getting through the layer from the gas has no estimate here, and may be what limits this step."], "run_times": ["a search for a fragment's layers with the learned potential PET-MAD (196 atoms): 5,091 s on 16 vCPUs (AMD EPYC).", "anneals by molecular dynamics, and relaxations with a learned potential, and not DFT (148 atoms): 40 s on one shared H100.", "relaxations with a learned potential, and not DFT (148 atoms): 1 s on one shared H100.", "rev-vdW-DF2 relaxation of a slab in our DFT code, 4 runs (148 atoms): 504 to 1,521 s each on 16 vCPUs (AMD EPYC, Intel Xeon).", "rev-vdW-DF2 single point on a slab in our DFT code, with a search for lower electronic states, 3 runs (148 to 173 atoms): 111 to 636 s each on 16 vCPUs (AMD EPYC, Intel Xeon).", "a search for a fragment's poses with the learned potential PET-MAD (145 atoms): 1,991 s on 16 vCPUs (Intel Xeon).", "a search for a step's saddles with the learned potential PET-MAD, 2 runs (145 to 173 atoms): 1,391 to 2,682 s each on 16 vCPUs (AMD EPYC).", "a search for a fragment's poses among spectators with the learned potential PET-MAD (173 atoms): 2,764 s on 16 vCPUs (Intel Xeon).", "rev-vdW-DF2 search for a saddle and its ends in our DFT code, with the learned potential PET-MAD choosing the steps (173 atoms): 2,670 s on 16 vCPUs (Intel Xeon).", "r²SCAN+rVV10 single point on a slab in our DFT code, with a search for lower electronic states, 2 runs (148 to 173 atoms): 434 to 1,020 s each on 16 vCPUs (Intel Xeon).", "optB88-vdW single point on a slab in our DFT code, with a search for lower electronic states, 2 runs (148 to 173 atoms): 99 to 371 s each on 16 vCPUs (AMD EPYC, Intel Xeon).", "RPBE single point on a slab in our DFT code, with a search for lower electronic states, 2 runs (148 to 173 atoms): 129 to 148 s each on 16 vCPUs (Intel Xeon).", "rev-vdW-DF2 force constants of an adsorbate by finite differences in our DFT code, 5 runs (173 atoms): 1,041 to 4,608 s each on 16 vCPUs (AMD EPYC, Intel Xeon)."]}